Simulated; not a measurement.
{"formula": "CsRbLiI3", "space_group": "Cmcm", "property": "relaxed structure and formation energy", "method": {"name": "r²SCAN+rVV10", "program": "our DFT code"}, "notes": ["A learned potential took the relaxation's first steps, and DFT finished it. No distortion of lower symmetry was looked for, except any that an order of spins or orbitals brings, so the crystal may be unstable against one.", "The values with spin–orbit coupling rest on a further run, with no atom moved. All the others leave it out. In our tests on six compounds, our DFT code and VASP differed by 0.01 eV per atom on average in the coupling's effect on the formation energy.", "The hull is built from a list of measured and predicted phases of these elements, in the same method. Most of those were relaxed by a learned potential and then loosely by DFT, which in a few left the potential's cell as it was.", "A label such as I1 counts that element's sites, in the structure's order.", "The formation energy is relative to bcc Cs, bcc Rb, bcc Li and solid I₂.", "Our list of phases has no other structure of this formula, so none was compared.", "The gap of a halide in r²SCAN+rVV10 is typically 25 to 35% too narrow, by our tests.", "With spin–orbit coupling a gap in r²SCAN+rVV10 is usually too narrow, so it needn't be nearer the real one than the gap without."], "values": {"formation_energy_eV_per_atom": -1.627, "energy_above_hull_meV_per_atom": 6, "cohesive_energy_eV_per_atom": 2.89, "band_gap_eV": 4.33, "gap_is_direct": false, "least_direct_gap_eV": 4.41, "density_g_per_cm3": 4.03, "volume_Å3_per_atom": 41.64, "magnetic_order": "none", "formation_energy_with_spin_orbit_eV_per_atom": -1.613, "band_gap_with_spin_orbit_eV": 4.16, "least_direct_gap_with_spin_orbit_eV": 4.16, "dimensions_of_bonding": 3, "is_polar": false, "nearest_neighbours_Å": {"Li–I": 2.74, "Rb–I": 3.73, "Cs–I": 3.81}, "neighbours": {"Cs": "8 I (2 at 3.81, 4 at 3.89 and 2 at 4.31 Å)", "Rb": "8 I (4 at 3.73 and 4 at 3.82 Å) [RbI₈ cube]", "Li": "4 I (2 at 2.74 and 2 at 2.77 Å) [LiI₄ tetrahedron, angles 104 to 112°]", "I1": "2 Li at 2.77 Å (112° apart) and 4 Cs (2 at 3.81 and 2 at 4.31 Å)", "I2": "1 Li at 2.74 Å, 4 Rb (2 at 3.73 and 2 at 3.82 Å) and 2 Cs at 3.89 Å"}, "lowest_mixture_of_other_formulas": [{"formula": "Rb2LiI3", "space_group": "Pnma", "share_of_atoms": 0.5, "formation_energy_eV_per_atom": -1.609, "structure_is_from": "Alexandria"}, {"formula": "Cs3Li2I5", "space_group": "C2/m", "share_of_atoms": 0.417, "formation_energy_eV_per_atom": -1.628, "structure_is_from": "the Materials Project"}, {"formula": "CsI", "space_group": "Pm-3m", "share_of_atoms": 0.083, "formation_energy_eV_per_atom": -1.802, "structure_is_from": "the Materials Project"}], "energy_above_that_mixture_meV_per_atom": 6}, "structure": {"cell": {"a": 4.593, "b": 25.768, "c": 8.443}, "sites": [["Cs", "4c", 0, 0.1739, 0.25], ["Rb", "4c", 0, 0.9951, 0.25], ["Li", "4c", 0, 0.3522, 0.25], ["I", "4c", 0, 0.7921, 0.25], ["I", "8f", 0, 0.4176, 0.5056]], "relaxed_in": "r²SCAN+rVV10", "before_relaxation": {"source": "a calculated one, made by putting other elements into a structure from the Materials Project or the Crystallography Open Database and relaxing it with the learned potential PET-OMat", "space_group": "Cmcm", "cell": {"a": 4.742, "b": 26.108, "c": 8.685}, "sites": [["Cs", "4c", 0, 0.1742, 0.25], ["Rb", "4c", 0, 0.9923, 0.25], ["Li", "4c", 0, 0.3518, 0.25], ["I", "4c", 0, 0.7931, 0.25], ["I", "8f", 0, 0.4163, 0.5045]]}}, "notes_on_the_results": {"notes": ["Through its 4 I, Li shares corners with 2 Li (Li–I–Li 112°). That count leaves out Cs and Rb.", "No moments survive from a start with parallel spins.", "The band gap is indirect, from the zone-boundary point k = (0.5, 0.5, 0) to Γ. The least direct gap lies at Γ. Here k is in the reciprocal axes of the conventional cell."], "on_the_method": {"known_error": "On compounds with a large volume per atom in our tests, it missed measured formation enthalpies by 0.06 eV per atom and volumes by 1.7% on average. Its competing phases and elements may have used any of our builds. Put on one zero, their energies agreed within 0.13 meV per atom in nine of ten, but about one magnetic run in fifty ended in another state."}}, "run_times": {"relaxation_and_ground_state": ["Our DFT code, r²SCAN+rVV10 single point, 2 runs (12 atoms, 20 k-points): 20 s (spin-polarised) and 22 s on 4 vCPUs (Intel Xeon).", "Our DFT code, r²SCAN+rVV10 relaxation (12 atoms, 20 k-points, 6 steps): 16 s on 4 vCPUs (AMD EPYC).", "Our DFT code, r²SCAN+rVV10 relaxation (12 atoms, 135 k-points, 2 steps): 13 s on 16 vCPUs (Intel Xeon).", "Our DFT code, r²SCAN+rVV10 single point with band energies, 2 runs (12 atoms, 20 k-points): 12 s (bands at 27 k-points) and 20 s (bands at 65 k-points) on 16 vCPUs (Intel Xeon).", "Our DFT code, r²SCAN+rVV10+SOC single point with band energies, 2 runs (12 atoms, 20 k-points): 28 s (bands at 12 k-points) and 34 s (with a search for the band edges over many further k-points) on 16 vCPUs (Intel Xeon).", "Together these used 32 vCPU-minutes."]}}